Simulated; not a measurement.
{"formula": "TaRuAu", "space_group": "I4mm", "property": "relaxed structure and formation energy", "method": {"name": "r²SCAN", "program": "our DFT code", "known_error": "On alloys and other crystals with few anions or none in our tests, it missed measured formation enthalpies by 0.05 eV per atom and volumes by 1.5% on average. Its competing phases and elements may have used any of our builds. Put on one zero, their energies agreed within 0.13 meV per atom in nine of ten, but about one magnetic run in fifty ended in another state."}, "notes": ["A learned potential took the relaxation's first steps, and DFT finished it. No distortion of lower symmetry was looked for, except any that an order of spins or orbitals brings, so the crystal may be unstable against one.", "The values with spin–orbit coupling rest on a further run, with no atom moved. All the others leave it out. In our tests on six compounds, our DFT code and VASP differed by 0.01 eV per atom on average in the coupling's effect on the formation energy.", "The hull is built from a list of measured and predicted phases of these elements, in the same method. Most of those were relaxed by a learned potential and then loosely by DFT, which in a few left the potential's cell as it was.", "In our tests the cohesive energies of 22 transition metals missed by 0.4 eV per atom on average, and a compound carries its elements' errors in proportion.", "The formation energy is relative to bcc Ta, hcp Ru and fcc Au.", "Our list of phases has no other structure of this formula, so none was compared."], "caution": "Some of these results are doubtful; see the notes after them.", "values": {"formation_energy_eV_per_atom": -0.217, "energy_above_hull_meV_per_atom": 68, "cohesive_energy_eV_per_atom": 6.11, "band_gap_eV": 0.0, "states_at_fermi_level_per_eV_per_atom": 0.09, "unenhanced_sommerfeld_coefficient_mJ_per_K2_per_mol_of_atoms": 0.21, "density_g_per_cm3": 16.24, "volume_Å3_per_atom": 16.33, "magnetic_order": "none", "formation_energy_with_spin_orbit_eV_per_atom": -0.24, "band_gap_with_spin_orbit_eV": 0.0, "states_at_fermi_level_with_spin_orbit_per_eV_per_atom": 0.08, "dimensions_of_bonding": 3, "is_polar": true, "nearest_neighbours_Å": {"Ta–Ru": 2.64, "Ru–Au": 2.82}, "neighbours": {"Ta": "5 Ru (4 at 2.64 and 1 at 3.25 Å), 5 Au (4 at 2.83 and 1 at 2.88 Å) and 4 Ta at 3.31 Å", "Ru": "5 Ta (4 at 2.64 and 1 at 3.25 Å) and 5 Au (1 at 2.82 and 4 at 2.87 Å)", "Au": "5 Ru (1 at 2.82 and 4 at 2.87 Å), 5 Ta (4 at 2.83 and 1 at 2.88 Å) and 4 Au at 3.31 Å"}, "shortest_distances_of_other_pairs_Å": {"Ru–Ru": 3.31}, "lowest_mixture_of_other_formulas": [{"formula": "TaRu", "space_group": "P2/m", "share_of_atoms": 0.667, "formation_energy_eV_per_atom": -0.429, "structure_is_from": "our own calculations"}, {"formula": "Au", "share_of_atoms": 0.333}], "energy_above_that_mixture_meV_per_atom": 68}, "structure": {"cell": {"a": 3.31, "c": 8.94}, "sites": [["Ta", "2a", 0, 0, 0], ["Ru", "2a", 0, 0, 0.3632], ["Au", "2a", 0, 0, 0.6781]], "relaxed_in": "r²SCAN", "before_relaxation": {"source": "a calculated one from the Alexandria database", "space_group": "I4mm", "cell": {"a": 3.336, "c": 9.022}, "sites": [["Ta", "2a", 0, 0, 0], ["Ru", "2a", 0, 0, 0.3642], ["Au", "2a", 0, 0, 0.6786]]}}, "notes_on_the_results": {"notes": ["The states at the Fermi level are averaged over about 0.1 eV. Its bands overlap so little that this average may be what gives it most of them, so they and the Sommerfeld coefficient are only rough.", "No lower state came from starting with parallel or opposed spins.", "It has no gap, as the valence and conduction bands overlap, by at least 0.10 eV.", "With spin–orbit coupling it has no gap, as the valence and conduction bands overlap by at least 0.06 eV. Without it there is none, as they overlap by at least 0.10 eV. The two overlaps come from different k-points, so a change in them needn't all be the coupling's.", "Its bands, in r²SCAN, touch or overlap only slightly, and that functional can close a real gap."]}, "run_times": {"relaxation_and_ground_state": ["The learned potential PET-MAD, first guess at the structure, which DFT may not use (3 atoms): 11 s on 4 vCPUs (Intel Xeon).", "Our DFT code, r²SCAN single point, 9 runs: from 4 s (3 atoms, 784 k-points, light settings) to 21 s (6 atoms, 400 k-points, spin-polarised, light settings) on 4 vCPUs (AMD EPYC), summing to 98 s.", "Our DFT code, r²SCAN relaxation, 2 runs (3 atoms): 8 s (400 k-points, 6 steps) and 8 s (864 k-points, 2 steps) on 4 vCPUs (AMD EPYC).", "Our DFT code, r²SCAN relaxation (3 atoms, 4,608 k-points, 4 steps): 11 s on 16 vCPUs (AMD EPYC).", "Our DFT code, r²SCAN single point with band energies, 4 runs (3 atoms, 864 k-points): from 6 s (bands at 16 k-points) to 22 s (bands at 1,237 k-points) on 4 vCPUs (AMD EPYC), summing to 46 s.", "Our DFT code, r²SCAN single point with density of states (3 atoms, 3,087 k-points): 13 s on 4 vCPUs (AMD EPYC).", "Our DFT code, r²SCAN+SOC single point with density of states (3 atoms, 3,087 k-points): 14 s on 16 vCPUs (AMD EPYC).", "Our DFT code, r²SCAN+SOC single point with band energies (3 atoms, 3,087 k-points, bands at 10 k-points): 12 s on 16 vCPUs (AMD EPYC).", "Together these used 22 vCPU-minutes."]}}